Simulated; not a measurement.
{"formula": "GdMnSbO6", "space_group": "P312", "property": "refractive index and optical absorption", "method": {"name": "r²SCAN+U by independent particles, moved to HSE06's gap, without excitons, local fields, phonons or spin–orbit coupling", "program": "dft", "known_error": "We have no test on magnets, and in our tests on 54 other crystals with direct gaps over 1.2 eV, it missed the refractive index measured below the gap by 3% on average."}, "notes": ["In a magnet one shift for all transitions is crude, and those within an ion's own shell, which colour many such crystals, are missing. If p, d or f levels of Sb form a band edge, spin–orbit coupling mixes them, which can brighten a weak or forbidden transition, though not one that parity forbids. r²SCAN+U misplaces the f levels of Gd, so the transitions from or to them are unreliable.", "The onsets share the error of HSE06's gap. In our tests on 44 magnetic insulators of 3d metals, HSE06 missed the measured gap, mostly an edge of absorption, by 0.7 eV on average, and was usually too wide.", "The remaining notes are on the crystal's structure and ground state.", "In our tests on oxides, the gap in r²SCAN with a U missed measured ones by 0.5 eV on average, and was about as often too wide as too narrow.", "r²SCAN+U can choose the wrong magnetic order, or give one to a crystal that really has none."], "caution": "Some of these results are doubtful; see the notes after them.", "structure": {"cell": {"a": 5.093, "c": 4.969}, "sites": [["Gd", "1a", 0, 0, 0], ["Mn", "1d", "1/3", "2/3", 0.5], ["Sb", "1f", "2/3", "1/3", 0.5], ["O", "6l", 0.0108, 0.3714, 0.2841]], "relaxed_in": "r²SCAN+U (U = 1.7 eV on Mn)", "starting_structure": "a guess, made by putting other elements into another crystal's structure, and relaxing or resizing it with learned potentials"}, "values": {"refractive_index_at_long_wavelengths": 2.08, "electronic_permittivity": 4.32, "refractive_index_at_589_nm": 2.14, "refractive_index_at_589_nm_by_polarisation": {"across c": 2.17, "along c": 2.07}, "birefringence_at_long_wavelengths": 0.089, "birefringence_at_589_nm": 0.102, "abbe_number": 24, "onset_of_direct_absorption_at_1_per_μm_eV": 4.35, "onset_above_band_gap_eV": 0.17, "onset_of_direct_absorption_at_10_per_μm_eV": 4.46, "direct_absorption_at_589_nm_per_μm": 0, "efficiency_of_an_ideal_solar_cell_0.5_μm_thick_by_direct_absorption_percent": 0.0}, "ground_state": {"method": "r²SCAN+U", "program": "dft", "energy_above_hull_meV_per_atom": 0, "magnetic_order": "antiferromagnetic"}, "notes_on_the_results": {"notes": ["Every transition is moved up by 1.30 eV, which makes the least direct gap 4.32 eV, as in HSE06. The band gap in HSE06 is 4.18 eV, and without phonons nothing is absorbed between the two.", "The transition across r²SCAN+U's least direct gap is weak: its Kane energy 2|p|²/m is 0.01 eV, as a mean over polarisations (0.01 across c and 0.02 along c). No transition at that point up to 3.0 eV higher has a mean Kane energy of 1 eV.", "The polarisations' onsets lie close together: their spread, from where one reaches 1 per μm to where all do, is 0.02 eV.", "Up to 11 eV, the mean ε₂, smoothed by 0.1 eV, has peaks of 4.4 at 5.3 eV, 4.6 at 7.0 eV and 3.6 at 8.6 eV.", "The order of its spins splits polarisations that the given structure makes alike, so the spread of the onsets is unsure, and the birefringence may owe something to that order."]}, "run_times": {"this_property": ["HSE06 single point with band energies (18 atoms, 36 k-points, bands at 8 k-points, spin-polarised): 72 s on 16 vCPUs (AMD EPYC).", "r²SCAN+U single point with independent-particle optics (18 atoms, 256 k-points, 169 bands, k·p interpolation between the k-points, spin-polarised): 3.5 min on 16 vCPUs (AMD EPYC).", "r²SCAN+U single point with independent-particle optics (18 atoms, 256 k-points, 1 k-point for the optics, 62 empty bands, spin-polarised): 1.8 min on 16 vCPUs (AMD EPYC).", "Together these used 1.7 vCPU-hours."]}}